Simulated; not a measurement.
{"formula": "Cs2ZnSn3Se8", "space_group": "P2_12_12_1", "property": "a calculation that gave no result", "of": "relaxed structure and ground state", "method": {"name": "r²SCAN", "program": "ABINIT 10.8.3", "in_general": "The crystal is relaxed with density functional theory in ABINIT, a plane-wave PAW code, using r²SCAN, a meta-GGA functional, with spin. DFT starts from a learned potential's guess (PET-MAD or PET-OMat) where that lies near the starting structure, and from the starting structure too where the guess goes far. A few collinear magnetic orders are tried wherever a moment survives, and the relaxation keeps the starting symmetry unless such an order lowers it. All this is at 0 K, for perfectly ordered crystals, without zero-point energy, spin–orbit coupling, a Hubbard U or long-range dispersion forces. ABINIT's PAW files are the JTH set, which was made with PBE."}, "notes": ["Its times may leave out other runs that it had begun."], "structure": {"relaxed_in": null, "starting_structure": "a measured one from the Crystallography Open Database", "before_relaxation": {"space_group": "P2_12_12_1", "cell": {"a": 7.815, "b": 12.653, "c": 18.375}, "sites": [["Cs", "4a", 0.2308, 0.1818, 0.1561], ["Cs", "4a", 0.2489, 0.1285, 0.5534], ["Zn", "4a", 0.015, 0.9987, 0.3469], ["Sn", "4a", 0.0018, 0.4866, 0.6508], ["Sn", "4a", 0.2285, 0.4298, 0.9851], ["Sn", "4a", 0.2385, 0.4483, 0.3186], ["Se", "4a", 0.0099, 0.1189, 0.9552], ["Se", "4a", 0.0125, 0.1146, 0.7405], ["Se", "4a", 0.0327, 0.8893, 0.2356], ["Se", "4a", 0.0377, 0.8777, 0.4527], ["Se", "4a", 0.2321, 0.62, 0.1561], ["Se", "4a", 0.2399, 0.357, 0.8555], ["Se", "4a", 0.2422, 0.6245, 0.9492], ["Se", "4a", 0.2482, 0.1313, 0.3517]]}}, "notes_on_the_results": {"notes": ["Our own script stopped ABINIT's run of band energies, because its log had been silent for 30 minutes. But ABINIT logs only the first k-point of such a run, so it was probably still working. That is listed as an error, though the stop was ours."]}, "run_times": {"this_calculation": ["The learned potential PET-MAD, first guess at the structure, which DFT may not use (56 atoms): 26 s on 4 vCPUs (AMD EPYC).", "ABINIT, r²SCAN single point, 2 runs (56 atoms, 4 k-points, spin-polarised, light settings): 23 to 37 min each on 32 vCPUs.", "ABINIT, r²SCAN single point (56 atoms, 12 k-points): 44 min on 16 vCPUs (AMD EPYC).", "The learned potential PET-OMat, finite-difference Hessian to precondition DFT's relaxation, 2 runs (56 atoms): 22 to 25 s each on 4 vCPUs.", "ABINIT, r²SCAN relaxation, 2 runs (56 atoms, 4 k-points): 79 min (3 steps) and 92 min (5 steps) on 16 vCPUs (Intel Xeon).", "ABINIT, r²SCAN single point with band energies, unfinished, 2 runs (56 atoms): 55 min (6 k-points) and 77 min (12 k-points) on 16 vCPUs.", "Together these used 124 vCPU-hours."]}}